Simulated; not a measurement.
{"formula": "MgIn", "space_group": "C2/m", "property": "plasma frequency and Fermi velocity", "method": {"name": "r²SCAN", "program": "The DFT code and BoltzTraP2 26.3.1", "known_error": "In our tests on 28 metals, its plasma frequencies missed the measured ones by 13% in the median and were mostly too high, most of all in the magnets Fe and FeSn, at 1.7 and 2.6 times the measured."}, "notes": ["BoltzTraP2 interpolated the bands from 5080 irreducible k-points. The sums over the Fermi surface are at 300 K, without spin–orbit coupling. The plasma frequency is Drude's, unscreened. All electrons are taken to have one mean free path λ, which isn't calculated. Correlations that make electrons heavier are left out."], "caution": "The crystal's structure or ground state is in some doubt; see the notes after the results.", "structure": {"cell": {"a": 11.5, "b": 3.32, "c": 5.223, "beta": 111.44}, "sites": [["Mg", "4i", 0.1245, 0, 0.2921], ["In", "4i", 0.3768, 0, 0.21]], "relaxed_in": "r²SCAN", "starting_structure": "a calculated one from the Alexandria database"}, "values": {"plasma_frequency_eV": 8.57, "rms_fermi_velocity_1e5_m_per_s": 13.1, "resistivity_times_mean_free_path_1e-16_ohm_m2": 9.13, "lowest_plasma_frequency_eV": 7.36, "highest_plasma_frequency_eV": 9.29, "resistivity_times_mean_free_path_along_best_axis_1e-16_ohm_m2": 8.02, "resistivity_times_mean_free_path_along_worst_axis_1e-16_ohm_m2": 11.5}, "ground_state": {"method": "r²SCAN", "program": "dft", "energy_above_hull_meV_per_atom": 31, "magnetic_order": "none"}, "notes_on_the_results": {"notes": ["The plasma frequency is 9.29 eV at 22° from [101], 8.93 along b and 7.36 at 21° from [10−1], with a root mean square of 8.57. On their own k-mesh, these sums have 0.38 states per eV and atom at the Fermi level.", "The resistivity times λ is 8.02 × 10⁻¹⁶ Ω m² at 25° from [101], 8.57 along b and 11.5 at 18° from [10−1], with a harmonic mean of 9.13.", "The remaining notes are on the crystal's structure and ground state.", "The crystal lies 31 meV per atom above another structure of this formula, a measured one (COD 1538230) in space group P4/mmm."]}, "run_times": {"this_property": ["r²SCAN single point with band energies, 4 runs (4 atoms, 512 k-points): from 17 s (bands at 320 k-points) to 23 s (bands at 262 k-points) on 4 vCPUs (Intel Xeon), summing to 84 s.", "r²SCAN single point with band energies, 4 runs (4 atoms, 512 k-points): from 9 s (bands at 704 k-points) to 23 s (bands at 2,540 k-points) on 16 vCPUs (Intel Xeon), summing to 68 s.", "BoltzTraP2, band interpolation and Boltzmann transport, 3 runs (4 atoms): from 7 s (4 bands, 262 irreducible k-points) to 20 s (4 bands, 1,690 irreducible k-points) on 4 vCPUs (AMD EPYC), summing to 37 s.", "BoltzTraP2, band interpolation and Boltzmann transport (4 atoms, 5 bands, 5,080 irreducible k-points): 62 s on 32 vCPUs (AMD EPYC).", "Together these used 59 vCPU-minutes."]}}